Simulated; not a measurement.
{"formula": "Co4Ir3", "space_group": "P-1", "property": "magnetic ground state among collinear orders", "method": {"name": "r²SCAN", "program": "dft", "known_error": "On metals of V to Ni other than oxides and halides in our tests, it told rightly whether a magnet has a net moment or is an antiferromagnet in 82 of 96, made strong magnets' net moments 14% too large on average, and gave moments to 13 of 22 that have no magnetic order. Its competing phases and elements may have used any of our builds. Put on one zero, their energies agreed within 0.13 meV per atom in nine of ten, but about one magnetic run in fifty ended in another state."}, "notes": ["The moments are spins alone, and a site's is that within a sphere whose radius is about 0.4 of its atom's shortest bond.", "A label such as Co1 counts that element's sites, in the structure's order.", "The values with spin–orbit coupling rest on a further run, with no atom moved and the spins started along c. All the others leave it out.", "Moments that are too large can reverse the polarisation's sign, as they do in iron.", "r²SCAN puts the magnetic metals Cr, Fe and Co too low in energy beside many of their compounds, so one that has been made can seem unstable, most of all where that element is among its competing phases.", "In our tests r²SCAN made most magnetic metals' net moments too large, a few by over half. A weak moment can be several times too large, and even a large one may not be real.", "The magnetic orders were compared without spin–orbit coupling, which is strong on Ir, and can change which is lowest."], "caution": "Some of these results are doubtful; see the notes after them.", "structure": {"cell": {"a": 5.213, "b": 5.919, "c": 6.416, "alpha": 111.63, "beta": 91.58, "gamma": 103.18}, "sites": [["Co", "1a", 0, 0, 0], ["Co", "1d", 0.5, 0, 0], ["Co", "2i", 0.0724, 0.2824, 0.4253], ["Co", "2i", 0.2138, 0.8597, 0.2828], ["Co", "2i", 0.3542, 0.4228, 0.143], ["Ir", "2i", 0.1406, 0.5817, 0.8598], ["Ir", "2i", 0.2793, 0.1438, 0.722], ["Ir", "2i", 0.429, 0.7168, 0.5702]], "relaxed_in": "r²SCAN", "starting_structure": "a calculated one from the Alexandria database"}, "values": {"magnetic_order": "ferromagnetic", "kind_of_order_is_decided_in_this_method": true, "net_moment_μB_per_formula_unit": 10.63, "magnetisation_T": 1.39, "site_moments_μB": {"Co1": 2.11, "Co2": 2.14, "Co3": 2.16, "Co4": 2.17, "Co5": 2.16, "Ir1": 0.78, "Ir2": 0.8, "Ir3": 0.78}, "spin_polarisation_at_fermi_level_percent": -40, "with_spin_orbit": {"sizes_of_spin_moments_μB": {"Co": 2.13, "Ir": 0.74}, "net_spin_moment_μB_per_formula_unit": 10.4}, "without_it_on_the_same_k_points": {"sizes_of_spin_moments_μB": {"Co": 2.16, "Ir": 0.79}, "net_spin_moment_μB_per_formula_unit": 10.68}, "list_of_orders": [{"order": "parallel spins", "energy_meV_per_magnetic_atom": 0}, {"order": "spins opposed in none of the Co5–Ir2 pairs at 2.56 Å, none of the Co2–Ir1 pairs at 2.57 Å, none of the Co1–Co5 pairs at 2.57 Å, half of the Co5–Ir3 pairs at 2.61 Å, none of the Co4–Ir3 pairs at 2.62 Å and none of the Co3–Ir2 pairs at 2.63 Å (0.4 μB on Ir)", "energy_meV_per_magnetic_atom": 28}, {"order": "spins opposed in none of the Co5–Ir2 pairs at 2.56 Å, none of the Co2–Ir1 pairs at 2.57 Å, none of the Co1–Co5 pairs at 2.57 Å and all of the Co3–Ir2 pairs at 2.63 Å (0.5 μB on only 2/3 of the Ir)", "energy_meV_per_magnetic_atom": 29}, {"order": "spins opposed in all of the Co5–Ir2 pairs at 2.56 Å, none of the Co2–Ir1 pairs at 2.57 Å, all of the Co1–Co5 pairs at 2.57 Å, half of the Co5–Ir3 pairs at 2.61 Å, none of the Co4–Ir3 pairs at 2.62 Å and none of the Co3–Ir2 pairs at 2.63 Å (0.3 μB on Ir)", "energy_meV_per_magnetic_atom": 71}]}, "ground_state": {"method": "r²SCAN", "program": "dft", "energy_above_hull_meV_per_atom": 78}, "notes_on_the_results": {"notes": ["By their coarse meshes of k-points, the list's energies can be several meV off.", "The polarisation is averaged over about 0.1 eV, and is negative since it favours the minority spin.", "This is the lowest state found from 46 collinear starts. The list's distances and energies, per Co, are from rougher runs with fewer k-points, on the structure relaxed from parallel spins. With the two compared states relaxed and with the full k-points, the best other state lies 13.8 meV per Co higher. The list leaves out further states, from +35 up.", "The best other state, which lay at +28 meV per Co in the rougher runs, has relaxed into a structure that differs from the ground state's by a strain of up to 1.8% and shifts of up to 0.07 Å. A start with parallel spins that is relaxed from there reaches no clearly lower form."]}}